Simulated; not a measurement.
{"formula": "Rh12ZnB6", "space_group": "Im-3", "property": "magnetic ground state among collinear orders", "method": {"name": "r²SCAN", "program": "dft", "known_error": "On metals with no moment on V to Ni or in an f shell in our tests, it told rightly whether a magnet has a net moment or is an antiferromagnet in 4 of 7, gave moments to 7 of 18 that have no magnetic order, and made weak magnets' moments several times too large. Its competing phases and elements may have used any of our builds. Put on one zero, their energies agreed within 0.13 meV per atom in nine of ten, but about one magnetic run in fifty ended in another state."}, "notes": ["The moments are spins alone, and a site's is that within a sphere whose radius is about 0.4 of its atom's shortest bond.", "The polarisation is averaged over about 0.1 eV."], "caution": "Some of these results are doubtful; see the notes after them.", "values": {"magnetic_order": "ferromagnetic", "kind_of_order_is_decided_in_this_method": false, "net_moment_μB_per_formula_unit": 1.74, "magnetisation_T": 0.094, "site_moments_μB": {"Rh": 0.14}, "spin_polarisation_at_fermi_level_percent": 19, "list_of_orders": [{"order": "parallel spins", "energy_meV_per_magnetic_atom": 0}, {"order": "no moments", "energy_meV_per_magnetic_atom": 2.1}]}, "structure": {"cell": {"a": 7.572}, "sites": [["Rh", "24g", 0, 0.1829, 0.308], ["Zn", "2a", 0, 0, 0], ["B", "12e", 0.1202, 0, 0.5]], "relaxed_in": "r²SCAN", "starting_structure": "a calculated one from the Alexandria database"}, "ground_state": {"method": "r²SCAN", "program": "dft", "energy_above_hull_meV_per_atom": 35}, "notes_on_the_results": {"notes": ["By their coarse meshes of k-points, the list's energies can be several meV off.", "The magnetic order is undecided, since the lowest states are too close to rank with confidence. One of them has no moments, and the values are for another. DFT often gives a metal weak moments that the real one lacks, so this one's may not be real.", "This is the lowest state found from 27 collinear starts. The list's distances and energies, per Rh, are from rougher runs with fewer k-points, on the structure relaxed from parallel spins. With the full k-points, and relaxed only where that promised a gain, the best other state lies 1.3 meV per Rh higher."]}}